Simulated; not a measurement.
{"formula": "Pt2B", "space_group": "P6_3/mmc", "property": "magnetic order and moments", "units": {"net spin moment": "μB per formula unit"}, "notes": ["A ground state's magnetic order is among collinear orders.", "A ground state's net spin moment is of the spins alone.", "A hybrid's magnetic order is among a few collinear orders from r²SCAN's search.", "The starting structure is a calculated one from the Materials Project, with 6 atoms in the primitive cell.", "Each ground state has the lowest of a few collinear magnetic orders, which needn't be the real crystal's.", "A method without structure_from relaxed the crystal itself. Its time sums all of its runs on this crystal, with any search of magnetic orders. A method with structure_from starts from that ground state, whose runs its time leaves out, and so does one with relaxed_again_from, which then relaxes the crystal by its own method. Runs on elements and free atoms, which many crystals share, are mostly left out too. Machines differ, so like runs' times can differ severalfold. K-points are counted before symmetry."], "calculated": {"the local density approximation": [{"method": "LDA", "program": "our DFT code", "values": {"magnetic order": "none", "net spin moment": 0.0}, "vCPU_hours": 0.054, "longest_run": "Our DFT code, LDA single point with band energies (6 atoms, 784 k-points, bands at 248 k-points): 12 s on 4 vCPUs (AMD EPYC)"}], "GGAs": [{"method": "AM05", "program": "VASP 6.6.1", "values": {"magnetic order": "none", "net spin moment": 0.0}}, {"method": "BLYP", "program": "our DFT code", "values": {"magnetic order": "none", "net spin moment": 0.0}, "vCPU_hours": 0.068, "longest_run": "Our DFT code, BLYP relaxation (6 atoms, 676 k-points, 6 steps): 11 s on 4 vCPUs (AMD EPYC)"}, {"method": "PBE", "program": "VASP 6.6.1", "values": {"magnetic order": "none", "net spin moment": 0.0}}, {"method": "PBE", "program": "our DFT code", "values": {"magnetic order": "none", "net spin moment": 0.0}, "vCPU_hours": 0.063, "longest_run": "Our DFT code, PBE relaxation (6 atoms, 676 k-points, 7 steps): 11 s on 4 vCPUs (AMD EPYC)"}, {"method": "PBEsol", "program": "our DFT code", "values": {"magnetic order": "none", "net spin moment": 0.0}, "vCPU_hours": 0.056, "longest_run": "Our DFT code, PBEsol single point with band energies (6 atoms, 784 k-points, bands at 248 k-points): 12 s on 4 vCPUs (AMD EPYC)"}, {"method": "PBEsol", "program": "VASP 6.6.1", "values": {"magnetic order": "none", "net spin moment": 0.0}}, {"method": "revPBE", "program": "our DFT code", "values": {"magnetic order": "none", "net spin moment": 0.0}, "vCPU_hours": 0.063, "longest_run": "Our DFT code, revPBE relaxation (6 atoms, 1,445 k-points, 4 steps): 10 s on 4 vCPUs (AMD EPYC)"}, {"method": "RPBE", "program": "our DFT code", "values": {"magnetic order": "none", "net spin moment": 0.0}, "vCPU_hours": 0.06, "longest_run": "Our DFT code, RPBE relaxation (6 atoms, 1,445 k-points, 4 steps): 10 s on 4 vCPUs (AMD EPYC)"}], "GGAs with dispersion forces": [{"method": "BEEF-vdW", "program": "VASP 6.6.1", "values": {"magnetic order": "none", "net spin moment": 0.0}}, {"method": "optB86b-vdW", "program": "VASP 6.6.1", "values": {"magnetic order": "none", "net spin moment": 0.0}}, {"method": "optB88-vdW", "program": "VASP 6.6.1", "values": {"magnetic order": "none", "net spin moment": 0.0}}, {"method": "PBE+D3", "program": "our DFT code", "values": {"magnetic order": "none", "net spin moment": 0.0}, "vCPU_hours": 0.057, "longest_run": "Our DFT code, PBE+D3 relaxation (6 atoms, 676 k-points, 6 steps): 11 s on 4 vCPUs (AMD EPYC)"}, {"method": "rev-vdW-DF2", "program": "VASP 6.6.1", "values": {"magnetic order": "none", "net spin moment": 0.0}}, {"method": "revPBE+D3", "program": "our DFT code", "values": {"magnetic order": "none", "net spin moment": 0.0}, "vCPU_hours": 0.057, "longest_run": "Our DFT code, revPBE+D3 relaxation (6 atoms, 676 k-points, 6 steps): 11 s on 4 vCPUs (AMD EPYC)"}, {"method": "rVV10", "program": "VASP 6.6.1", "values": {"magnetic order": "none", "net spin moment": 0.0}}, {"method": "vdW-DF-cx", "program": "VASP 6.6.1", "values": {"magnetic order": "none", "net spin moment": 0.0}}, {"method": "vdW-DF2", "program": "VASP 6.6.1", "values": {"magnetic order": "none", "net spin moment": 0.0}}, {"method": "vdW-DF3-opt2", "program": "VASP 6.6.1", "values": {"magnetic order": "none", "net spin moment": 0.0}}], "meta-GGAs": [{"method": "LAK", "program": "VASP 6.6.1", "values": {"magnetic order": "none", "net spin moment": 0.0}}, {"method": "MS2", "program": "VASP 6.6.1", "values": {"magnetic order": "none", "net spin moment": 0.0}}, {"method": "revTPSS", "program": "VASP 6.6.1", "values": {"magnetic order": "none", "net spin moment": 0.0}}, {"method": "r²SCAN", "program": "our DFT code", "values": {"magnetic order": "none", "net spin moment": 0.0}, "vCPU_hours": 0.096, "longest_run": "Our DFT code, r²SCAN relaxation (6 atoms, 1,445 k-points, 4 steps): 16 s on 4 vCPUs (Intel Xeon Platinum 8488C)"}, {"method": "r²SCAN", "program": "VASP 6.6.1", "values": {"magnetic order": "none", "net spin moment": 0.0}}, {"method": "r²SCAN", "program": "ABINIT 10.8.3", "values": {"magnetic order": "none", "net spin moment": 0.0}}, {"method": "r²SCAN+D3", "program": "our DFT code", "values": {"magnetic order": "none", "net spin moment": 0.0}, "vCPU_hours": 0.077, "longest_run": "Our DFT code, r²SCAN+D3 relaxation (6 atoms, 676 k-points, 5 steps): 11 s on 4 vCPUs (AMD EPYC)"}, {"method": "r²SCAN+D4", "program": "our DFT code", "values": {"magnetic order": "none", "net spin moment": 0.0}, "vCPU_hours": 0.077, "longest_run": "Our DFT code, r²SCAN+D4 single point (6 atoms, 576 k-points, spin-polarised, light settings): 10 s on 4 vCPUs (AMD EPYC)"}, {"method": "r²SCAN+rVV10", "program": "our DFT code", "values": {"magnetic order": "none", "net spin moment": 0.0}, "vCPU_hours": 0.097, "longest_run": "Our DFT code, r²SCAN+rVV10 relaxation (6 atoms, 676 k-points, 6 steps): 13 s on 4 vCPUs (AMD EPYC)"}, {"method": "r²SCAN-L", "program": "VASP 6.6.1", "values": {"magnetic order": "none", "net spin moment": 0.0}}, {"method": "SCAN", "program": "VASP 6.6.1", "values": {"magnetic order": "none", "net spin moment": 0.0}}], "hybrid functionals": [{"method": "B3LYP", "program": "our DFT code", "values": {"magnetic order": "none", "net spin moment": 0.0}, "vCPU_hours": 3.1, "longest_run": "Our DFT code, B3LYP relaxation (6 atoms, 243 k-points, spin-polarised, 6 steps): 4.1 min on 16 vCPUs (AMD EPYC)"}, {"method": "HSE06", "program": "our DFT code", "qualified_as": {"magnetic order": "with moments that are too faint to trust"}, "values": {"magnetic order": "ferromagnetic", "net spin moment": 0.18}, "vCPU_hours": 1.5, "longest_run": "Our DFT code, HSE06 relaxation (6 atoms, 243 k-points, spin-polarised, 5 steps): 2.5 min on 16 vCPUs (AMD EPYC)"}, {"method": "HSE06", "program": "VASP 6.6.1", "values": {"magnetic order": "none", "net spin moment": 0.0}}, {"method": "HSE06+D3", "program": "our DFT code", "values": {"magnetic order": "none", "net spin moment": 0.0}, "vCPU_hours": 1.8, "longest_run": "Our DFT code, HSE06+D3 relaxation (6 atoms, 243 k-points, spin-polarised, 6 steps): 2.8 min on 16 vCPUs (AMD EPYC)"}, {"method": "HSEsol", "program": "our DFT code", "qualified_as": {"magnetic order": "with moments that are too faint to trust"}, "values": {"magnetic order": "ferromagnetic", "net spin moment": 0.15}, "vCPU_hours": 2.0, "longest_run": "Our DFT code, HSEsol relaxation (6 atoms, 243 k-points, spin-polarised, 6 steps): 4.8 min on 16 vCPUs (AMD EPYC)"}, {"method": "PBE0", "program": "our DFT code", "qualified_as": {"magnetic order": "with moments that are too faint to trust"}, "values": {"magnetic order": "ferromagnetic", "net spin moment": 0.21}, "vCPU_hours": 3.8, "longest_run": "Our DFT code, PBE0 relaxation (6 atoms, 243 k-points, spin-polarised, 5 steps): 5.6 min on 16 vCPUs (Intel Xeon)"}, {"method": "r²SCAN0", "program": "our DFT code", "qualified_as": {"magnetic order": "with moments that are too faint to trust"}, "values": {"magnetic order": "ferromagnetic", "net spin moment": 0.26}, "vCPU_hours": 3.8, "longest_run": "Our DFT code, r²SCAN0 relaxation (6 atoms, 243 k-points, 6 steps): 5.2 min on 16 vCPUs (Intel Xeon)"}, {"method": "r²SCANh", "program": "our DFT code", "qualified_as": {"magnetic order": "with moments that are too faint to trust"}, "values": {"magnetic order": "ferromagnetic", "net spin moment": 0.17}, "vCPU_hours": 1.7, "longest_run": "Our DFT code, r²SCANh relaxation (6 atoms, 243 k-points, spin-polarised, 5 steps): 1.8 min on 16 vCPUs (AMD EPYC)"}]}, "without_a_value": [{"methods": ["OFR2 in VASP"], "why": "Our set-up doesn't run it."}], "notes_on_the_results": {"notes": ["This is the hexagonal structure that was first published. A later study finds Pt₂B to be monoclinic."]}}